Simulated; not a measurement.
{"formula": "Fe2Si", "space_group": "P-62m", "property": "surface energy and work function", "of": {"face": "(1 1 -2 1)", "terminations": ["2 Si, with 2 Fe at 0.23 Å beneath it as cut", "FeSi, with 3 Fe at 0.45 Å beneath it as cut"]}, "method": {"name": "r²SCAN on a slab", "program": "dft", "known_error": "In our r²SCAN tests on four faces of Fe and Ni, work functions were 0.25 to 1.0 eV too low, and Fe's mean surface energy matched measurement; other magnets' are untested."}, "notes": ["The slab was started in the crystal's magnetic order, and no other was tried at the face.", "The surface stress is rough: in our test on one face of a metal, it went from 0.8 to 1.9 N/m with the mesh and the thickness.", "The moments are sizes, for each element's outermost atoms, however deep those lie. Each is within a sphere whose radius is about 0.4 of its atom's shortest bond, so a change in that bond at the face changes the value by that alone.", "The cut breaks 25.1 Fe–Si (2.26 to 2.48 Å) and 18.8 Fe–Fe (2.62 to 2.66 Å) bonds per nm², for the two new faces together.", "The slab's two sides differ, so its energy and stress are their means, and any pair of numbers is in the order of the terminations.", "The slab is bare and stoichiometric. A learned potential (PET-OMat) chose its cut and starting positions, from which r²SCAN relaxed it, with its middle held. A reconstruction may have been missed, and no other thickness was tried.", "The remaining notes are on the crystal's structure and ground state.", "r²SCAN puts the magnetic metals Cr, Fe and Co too low in energy beside many of their compounds, so one that has been made can seem unstable, most of all where that element is among its competing phases.", "r²SCAN can give a metal moments that are too large, or that the real one lacks, and can choose the wrong order."], "values": {"mean_surface_energy_J_per_m2": 1.86, "work_function_eV": [4.75, 4.67], "mean_tensile_surface_stress_averaged_over_directions_N_per_m": 1.6, "outer_atoms_move_out_from_slab_middle_A": [{"Si": 0.02}, {"Fe": -0.13, "Si": 0.19}], "moment_within_spheres_of_topmost_atoms_μB": [{"Fe": 2.54}, {"Fe": 2.43}], "their_moment_within_spheres_in_the_crystal_μB": [{"Fe": 2.55}, {"Fe": 2.0}]}, "structure": {"cell": {"a": 6.334, "c": 2.987}, "sites": [["Fe", "3f", 0.3918, 0, 0], ["Fe", "3g", 0.732, 0, 0.5], ["Si", "1a", 0, 0, 0], ["Si", "2d", "1/3", "2/3", 0.5]], "relaxed_in": "r²SCAN", "starting_structure": "a calculated one from the Open Quantum Materials Database", "slab": {"atoms": 45, "thickness_A": 10.9, "surface_cell": {"a": 7.0, "b": 7.0, "gamma": 103.1}}}, "ground_state": {"method": "r²SCAN", "program": "dft", "energy_above_hull_meV_per_atom": 14, "magnetic_order": "ferromagnetic"}, "run_times": {"this_property": ["The learned potential PET-OMat, first guess at the structure, which DFT may not use (9 atoms): 15 s on 4 vCPUs (AMD EPYC).", "The learned potential PET-OMat, screening and relaxations of candidate slabs, 3 runs (at most 96 atoms): from 49 s (1 face) to 3.3 min (10 faces) on 16 vCPUs, summing to 6.6 min.", "r²SCAN relaxation in a fixed cell, 4 runs (spin-polarised, cell with vacuum): from 56 s (18 atoms, 78 k-points, 5 steps) to 6.6 min (45 atoms, 36 k-points, 5 steps) on 16 vCPUs (Intel Xeon), summing to 14 min.", "r²SCAN single point, 7 runs (spin-polarised): from 66 s (9 atoms, 2,052 k-points) to 3.5 min (45 atoms, 64 k-points, cell with vacuum) on 16 vCPUs (Intel Xeon), summing to 15 min.", "Together these used 9.3 vCPU-hours.", "These runs were for 4 cuts of its faces together."]}}